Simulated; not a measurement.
{"step": "CH3N(CH3)CHCH(CH3)O* → CH3CHCHN(CH3)CH3* + O*", "face": "NiSi(111)", "about": "Part of a network of reactions for the thermal atomic layer deposition of NiSi on itself. The slab was cut from the crystal at rev-vdW-DF2's lattice (a = 5.156, b = 3.364, c = 5.600 Å), and is 8.2 Å thick, with its lowest 57% of atoms held and Ni and Si outermost. In rev-vdW-DF2 it had the lowest surface energy, by only 1 to 3%, of 39 endings of 9 low-index faces that aren't polar, each in its smallest cell, at chemical potentials midway between those of the film's equilibria with its two neighbouring solids. In rev-vdW-DF2's tests of this slab with Cl, CO and an adatom, a finer k-mesh than the energies' moved an energy of adsorption by up to 0.01 eV (0.8%), a wider cell (where the site was the same) by 0.009 eV (0.7%), and more held layers by 0.03 eV (2.3%), where the percentages are of those energies' mean size.", "method": "Plane-wave PAW DFT in our DFT code. rev-vdW-DF2 made the structures and vibrations, from starts that learned potentials proposed, and r²SCAN+rVV10, optB88-vdW and RPBE are single points on those structures. optB88-vdW is close kin to rev-vdW-DF2, so their agreement shows little, and RPBE has no dispersion, so it binds large fragments too weakly. A star marks what is adsorbed. Each fragment is alone in its cell on a clean face, where a film that grows is crowded and rough. Energies are electronic, with no zero-point energy unless they say so. The slab is Ni42Si48, with its lowest 51 atoms held, in a cell of 1.16 nm² by 25 Å, with a dipole correction. Its k-mesh is 2×2 shifted for structures and 3×3 shifted for energies, which are extrapolated from a Gaussian smearing of 0.2 eV. Each energy had a search for lower electronic states. rev-vdW-DF2's also tested for a magnet, and the other methods have spin only where it found one. Wavenumbers are with the slab held still, so by the reduced mass the stretch of a bond to one of its atoms is too low, by up to about half where that atom is much the lighter. Reactants and products are each at their lowest found, and apart, from runs that aren't among those timed here. Atoms count as bonded within 1.22 times the sum of their covalent radii plus 0.1 Å, and hollows of different stacking aren't told apart.", "search": "The learned potential PET-MAD began 18 scans and 40 guesses with the bonds half made, and refined the lowest, which it also tried at 24 other places. Another learned potential climbed from 32 copies of the lowest tops. DFT tried 3 of the lowest paths, and a lower one may exist. Moves between sites and conformers are taken to be faster than the step. One calculator jumped between all these structures, which is the likely cause of any warning on its trajectory's energy.", "known_errors": ["Against 15 barriers of small molecules on Ru, Rh, Ir and NiAl, derived from measurements (three are those of functionals that match molecular beams, one of them RPBE), the mean absolute error was 0.41 eV (46% of the mean size) in rev-vdW-DF2, 0.50 (55%) in r²SCAN+rVV10, 0.35 (39%) in optB88-vdW and 0.16 (18%) in RPBE. On average rev-vdW-DF2 put the 7 from the gas 0.56 eV (77%) too low, the 5 splittings on the surface 0.29 eV (31%) too low and the 3 recombinations 0.28 eV (22%) too high. In rev-vdW-DF2, 29 differences between them of over 0.2 eV (0.87 on average) were 58% off, and 86% had the right sign. So rev-vdW-DF2 missed our pass mark (0.2 eV and 25%, with differences under 50% off and 85% right in sign). RPBE met it. Trends between faces are barely tested. No measured case had a halogen, a precursor or a large ligand, or was on Mo or a silicide.", "A random 162 steps were searched again on PET-MAD alone, about three times as hard and from another seed. In rev-vdW-DF2 its top was over 0.1 eV lower (about 14% of a typical barrier) in 24, and that much higher in 11. Only 10 of the lower ones were converged saddles that lead to the products, and those were at most 0.5 eV lower.", "As a test of the program alone, VASP made r²SCAN+rVV10 single points on the same structures for 1099 steps of smaller fragments without spin. Its barriers differed from our DFT code's by a mean 0.004 eV (0.6% of their mean size), and by at most 0.03."], "outcome": "The top is a saddle that was converged on DFT's forces, with a negative curvature along its mode. DFT relaxations from its two sides gave the structures before and after it. Those could stop at 0.05 eV/Å, so either may be a shelf and no true minimum.", "top_above_the_reactants_eV": {"rev-vdW-DF2": 1.0, "r²SCAN+rVV10": 1.07, "optB88-vdW": 1.04, "RPBE": 1.05, "range": "0.07 eV, 7% of their mean size (0.07 eV without RPBE)"}, "reaction_energy_eV": {"rev-vdW-DF2": -1.03, "r²SCAN+rVV10": -1.15, "optB88-vdW": -1.02, "RPBE": -0.94, "range": "0.21 eV, 20% of their mean size (0.13 eV without RPBE)", "signs": "agree"}, "rates": {"about": "By transition-state theory, at kT/h over the highest in free energy of the top and the two sides, with no tunnelling, diffusion or count of equivalent paths. Where two fragments meet, a constant is per site, and is to be multiplied by both coverages. The adsorbate's atoms vibrate harmonically on a rigid slab, with imaginary modes and those under 50 cm⁻¹ raised to that, which understates the entropy of what is loosely bound.", "°C": [200, 300, 400], "forward": {"rev-vdW-DF2_zero_point_change_to_the_top_eV": -0.08, "rev-vdW-DF2_prefactor_over_the_top_at_300_°C_per_s": "1.8e+13", "log10_rate_constant_per_s": {"rev-vdW-DF2": [3.5, 5.2, 6.5], "r²SCAN+rVV10": [2.6, 4.5, 5.9], "optB88-vdW": [3.0, 4.9, 6.2], "RPBE": [2.9, 4.8, 6.1], "range": [0.9, 0.7, 0.6], "range_without_RPBE": [0.9, 0.7, 0.6]}}, "backward": {"rev-vdW-DF2_zero_point_change_to_the_top_eV": -0.04, "rev-vdW-DF2_prefactor_over_the_top_at_300_°C_per_s": "2.4e+13", "log10_rate_constant_per_s": {"rev-vdW-DF2": [-7.8, -4.1, -1.4], "r²SCAN+rVV10": [-10.0, -5.9, -3.0], "optB88-vdW": [-8.2, -4.4, -1.7], "RPBE": [-7.5, -3.8, -1.2], "range": [2.5, 2.1, 1.8], "range_without_RPBE": [2.2, 1.8, 1.6]}}}, "in_rev-vdW-DF2": {"apart": {"CH3N(CH3)CHCH(CH3)O*": "O to 1 Si; C to 1 Si; N to 1 Si", "CH3CHCHN(CH3)CH3*": "C to 1 Si (×2); N to 1 Si", "O*": "O to 2 Si"}, "along_the_path": {"before": {"eV_against_the_top_on_the_structures_mesh": -0.77, "parting_C5–O7_Å": 1.44, "bonded": "O to 1 Si; C to 1 Ni; N to 1 Si"}, "top": {"eV_against_the_top_on_the_structures_mesh": 0.0, "parting_C5–O7_Å": 1.84, "bonded": "O to 2 Si; C to 1 Ni; N to 1 Si"}, "after": {"eV_against_the_top_on_the_structures_mesh": -1.23, "parting_C5–O7_Å": 2.98, "bonded": "O to 2 Si; N to 1 Si"}}, "at_the_top": {"bonds_to_the_slab_Å": {"O7–Si(s)": [1.78, 1.84], "C8–Ni(s)": [2.23], "N10–Si(s)": [1.95]}, "own_bonds_Å": {"C1–C5": 1.5, "C5–C8": 1.44, "C8–N10": 1.52, "N10–C11": 1.49, "N10–C15": 1.49}, "bader_charge_e": -1.44, "bader_charges_e": {"C1": 0.03, "C5": 0.15, "O7": -1.42, "C8": 0.05, "N10": -1.17, "C11": 0.27, "C15": 0.28}, "work_function_eV": {"clean": 4.92, "with_it": 3.46}, "d_band_centre_of_the_bonded_atoms_when_clean_eV": -2.02, "largest_move_of_a_slab_atom_Å": 0.2, "wavenumbers_cm-1": "508i 87 92 117 180 196 220 227 237 280 300 323 360 389 439 450 493 531 590 662 807 907 941 984 997 1067 1073 1112 1146 1159 1179 1206 1271 1352 1364 1382 1413 1419 1424 1429 1439 1442 1452 2929 2931 2932 2991 3010 3014 3018 3029 3031 3037 3057", "structure_Å": "C1 0.00 0.00 2.90; H2 0.66 -0.68 2.35; H3 -1.02 -0.40 2.88; H4 0.34 0.03 3.95; C5 0.04 1.39 2.34; H6 -0.66 2.08 2.82; O7 -1.05 1.23 0.88; C8 1.32 1.90 1.92; H9 2.17 1.44 2.43; N10 1.45 3.41 1.86; C11 0.35 4.22 2.43; H12 0.60 5.28 2.26; H13 0.26 4.03 3.51; H14 -0.60 4.01 1.92; C15 2.72 3.81 2.52; H16 3.55 3.21 2.13; H17 2.62 3.64 3.60; H18 2.92 4.87 2.31; Si(s) -1.76 2.53 -0.22; Si(s) -0.05 0.43 -0.34; Ni(s) 2.05 1.22 -0.08; Si(s) 1.56 3.48 -0.09"}}, "run_times": ["a search for a fragment's poses with the learned potential PET-MAD (108 atoms): 891 s on 16 vCPUs (AMD EPYC).", "a search for a step's saddles with the learned potential PET-MAD (108 atoms): 1,597 s on 16 vCPUs (AMD EPYC).", "rev-vdW-DF2 search for a saddle and its ends in our DFT code, with the learned potential PET-MAD choosing the steps (108 atoms): 1,375 s on 16 vCPUs (AMD EPYC).", "rev-vdW-DF2 relaxation of a slab in our DFT code (90 atoms): 40 s on 16 vCPUs (AMD EPYC).", "rev-vdW-DF2 single point on a slab in our DFT code, with a search for lower electronic states, 3 runs (90 to 108 atoms): 27 to 396 s each on 16 vCPUs (AMD EPYC, Intel Xeon).", "r²SCAN+rVV10 single point on a slab in our DFT code, with a search for lower electronic states, 2 runs (90 to 108 atoms): 126 to 259 s each on 16 vCPUs (AMD EPYC, Intel Xeon).", "optB88-vdW single point on a slab in our DFT code, with a search for lower electronic states, 2 runs (90 to 108 atoms): 44 to 222 s each on 16 vCPUs (AMD EPYC, Intel Xeon).", "RPBE single point on a slab in our DFT code, with a search for lower electronic states, 2 runs (90 to 108 atoms): 29 to 60 s each on 16 vCPUs (AMD EPYC, Intel Xeon).", "searches for saddles and their ends with a learned potential, and not DFT (108 atoms): 24 s on one shared H100.", "rev-vdW-DF2 force constants of an adsorbate by finite differences in our DFT code, 3 runs (108 atoms): 516 to 641 s each on 16 vCPUs (AMD EPYC)."]}